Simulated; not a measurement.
{"formula": "Y3Ni6Sn5", "space_group": "Immm", "property": "Mössbauer parameters", "of": {"nucleus": "119Sn"}, "method": {"name": "r²SCAN", "program": "dft", "known_error": "In our tests its isomer shifts missed 27 measured ones by 0.12 mm/s on average, and its splittings were typically a quarter off, and too large for tin(II)."}, "notes": ["The parameters are for atoms at rest. Velocities are for the γ ray of 23.87 keV. The splitting has the sign of eQVzz, for the excited level's tabulated quadrupole moment Q of −132 mb (Stone, IAEA, INDC(NDS)-0833, 2021). A site's number counts its element's sites in the structure's order.", "The isomer shift is against CaSnO₃ or SnO₂, from the density at the nucleus by a straight line that is fitted to the measured shifts of 27 sites. How well it ranks similar crystals hasn't been tested.", "Spin–orbit coupling is left out, which can move the gradients at and beside Sn. In our tests it moved some heavy elements' by next to nothing, and Bi's in Bi₂Se₃ by over half.", "Where the asymmetry is near 1, the signs and Vzz's axis say little."], "structure": {"cell": {"a": 4.314, "b": 9.609, "c": 12.29}, "sites": [["Y", "2a", 0, 0, 0], ["Y", "4i", 0, 0, 0.3121], ["Ni", "4h", 0, 0.1822, 0.5], ["Ni", "8l", 0, 0.2782, 0.1151], ["Sn", "2d", 0.5, 0, 0.5], ["Sn", "8l", 0, 0.3411, 0.3305]], "relaxed_in": "r²SCAN", "starting_structure": "a calculated one from the Alexandria database"}, "values": {"sites": {"Sn1": {"isomer_shift_mm_per_s": 1.42, "quadrupole_splitting_mm_per_s": 0.54, "Vzz_1e21_V_per_m2": -5.69, "asymmetry": 0.96, "Vzz_axis": "along b"}, "Sn2": {"isomer_shift_mm_per_s": 1.74, "quadrupole_splitting_mm_per_s": -1.5, "Vzz_1e21_V_per_m2": 18.0, "asymmetry": 0.13, "Vzz_axis": "at 76° to its shortest bond (to Ni)"}}, "mean_isomer_shift_mm_per_s": 1.67}, "ground_state": {"method": "r²SCAN", "program": "dft", "energy_above_hull_meV_per_atom": 17, "magnetic_order": "none"}, "notes_on_the_results": {"notes": ["By Löwdin's projections, Sn1's valence shell holds 1.34 s and 3.23 p electrons, of which the p orbital along the axis of Vzz holds 1.10 electrons, and the two across it 1.06 each on average; Sn2's valence shell holds 1.39 s and 3.08 p electrons, of which the p orbital along the axis of Vzz holds 0.90 electrons, and the two across it 1.09 each on average. These counts move charge from anions to cations, so they compare only between sites with like neighbours, and to about 0.03 electron. In our tests an imbalance of under 0.2 electron followed the gradient poorly. In a few test crystals an s electron was worth about +3.6 mm/s of shift, and a p electron −0.4."]}, "run_times": {"this_property": ["r²SCAN single point with electric field gradients, 2 runs (14 atoms): 16 s (375 k-points) and 27 s (768 k-points) on 16 vCPUs (AMD EPYC).", "r²SCAN single point (14 atoms, 375 k-points): 25 s on 16 vCPUs (AMD EPYC).", "Together these used 18 vCPU-minutes."]}}